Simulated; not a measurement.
{"formula": "Ca3Au7Si4", "space_group": "C2/m", "property": "optical response and colour of a metal", "method": {"name": "r²SCAN", "program": "dft", "known_error": "In our tests on 21 metals, its reflectance near 633 nm missed the measured one by 4 percentage points in the median, but by 19 to 28 in copper, TiN and AuAl₂, and in an earlier test by 38 in VN."}, "notes": ["The spectrum is that of independent particles, without local fields or spin–orbit coupling. The free electrons' damping isn't calculated, but taken as 0.1 eV. The transitions between bands are smeared by 0.1 eV, and their lifetimes, which would smooth peaks and dips, are left out.", "A reflectance is a flat surface's at normal incidence, and the colour is that of its mirror reflection in daylight. They and ε are means over polarisations. The film is free-standing and has that mean ε, and the sunlight is AM1.5G. The sphere is far smaller than the wavelength, and a value for a range is a mean over photon energy. The dip is the lowest clear local minimum from 390 to 750 nm, and its place is only rough.", "r²SCAN puts the filled d bands of Au too high, so any transitions from them begin too low, in a true metal by some tenths of an eV.", "The lowest plasmon is taken as the first energy at which ε₁ rises through zero with an ε₂ under 2, or under 5 if that zero is sharp. The strongest peak of energy loss can lie far higher. Over 8 eV ε₁ often grazes zero, so the plasmon can be many eV wide, and another zero could have counted. Its energy hasn't been tested against measurement."], "caution": "The crystal's structure or ground state is in some doubt; see the notes after the results.", "values": {"unscreened_plasma_energy_of_free_electrons_eV": 3.89, "least_unscreened_plasma_energy_over_polarisations_eV": 2.76, "polarisation_of_plasmon_and_onset": "in the direction in which the crystal conducts best", "lowest_plasmon_eV": 12.68, "interband_onset_eV": null, "reflectance_percent": {"450 nm": 54, "550 nm": 52, "633 nm": 51, "650 nm": 50}, "permittivity_at_633_nm": {"ε1": 3.2, "ε2": 19}, "dip_in_reflectance": {"wavelength_nm": 700, "reflectance_percent": 50}, "interband_ε2": {"0.5 eV": 50, "0.75 eV": 32, "1 eV": 27, "1.25 eV": 23, "1.5 eV": 18, "2 eV": 19, "3 eV": 14, "5 eV": 6.1}, "colour_CIELAB": {"L*": 77, "a*": 0, "b*": -2, "C*": 2}, "sunlight_absorbed_by_an_opaque_piece_percent": 44, "daylight_through_a_10_nm_film_percent": 24, "width_of_hyperbolic_range_eV": 0.0, "absorption_of_a_small_sphere_in_water_um2_per_um3": {"400 to 700 nm": 15, "700 to 1350 nm": 6.6}, "mean_interband_ε2_from_800_to_2500_nm": 28}, "structure": {"cell": {"a": 16, "b": 4.306, "c": 9.52, "beta": 125.3}, "sites": [["Ca", "2a", 0, 0, 0], ["Ca", "4i", 0.3243, 0, 0.3321], ["Au", "2c", 0, 0, 0.5], ["Au", "4i", 0.1498, 0, 0.3962], ["Au", "4i", 0.3026, 0, 0.9476], ["Au", "4i", 0.4996, 0, 0.7482], ["Si", "4i", 0.1119, 0, 0.8238], ["Si", "4i", 0.3236, 0, 0.7027]], "relaxed_in": "r²SCAN", "starting_structure": "a calculated one from the Alexandria database"}, "ground_state": {"method": "r²SCAN", "program": "dft", "energy_above_hull_meV_per_atom": 41, "magnetic_order": "none"}, "notes_on_the_results": {"notes": ["The free electrons' plasma energy is 3.89 eV (5.0 along b, 3.5 at 8° from a and 2.8 nearly perpendicular to the ab plane). The plasmon is given for light polarised in the direction in which the crystal conducts best. That polarisation's ε₁ first rises through zero at 1.57 eV, but with an ε₂ of 14 that is too damped to count as a plasmon. The lowest zero that is sharp, or has little loss, is the plasmon at 12.68 eV.", "For light polarised in the direction in which the crystal conducts best, the ε₂ of the transitions between bands is already over 1 at 0.3 eV, the lowest energy that is looked at, so no onset is given. A clear window, in which it stays under 1 just above the plasmon, is looked for only where the plasmon lies under 5 eV.", "At 633 nm, by axis, ε is −1.5 + 17i at 5° from c, 5.0 + 15i along b and 6.2 + 26i nearly perpendicular to the bc plane. Depending on the polarisation, the reflectance runs from 45 to 55%, a contrast of 10 points.", "The absorption of a small sphere of it in water has no strong, clear peak between 0.5 and 5 eV, but rises to 70 μm² per μm³ by 5 eV. The sphere's plasmon needs ε₁ near −3.5 and a small ε₂.", "From 0.78 eV to 2.68 eV, ε₁ is negative for one polarisation and positive for another, and that is the widest of several such stretches. But to count as hyperbolic it has to be larger in size than ε₂ in both, and no such range is 0.05 eV wide. Within that stretch it comes nearest at 1.16 eV, where ε is −11 + 32i along c and 6.1 + 25i perpendicular to the bc plane.", "The remaining notes are on the crystal's structure and ground state.", "Another structure of this formula, one built by analogy with a form of Ca₃Au₇Ge₄, in space group Imm2, lies 10 meV per atom below the crystal."]}, "run_times": {"this_property": ["r²SCAN single point with independent-particle optics (14 atoms, 240 k-points, 120-point k-mesh for the optics, 185 bands, k·p interpolation between the k-points): 79 s on 16 vCPUs (Intel Xeon)."]}}